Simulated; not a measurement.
{"formula": "Ba4OS3", "space_group": "Pmm2", "property": "effective masses", "method": {"name": "r²SCAN+rVV10 without spin–orbit coupling or phonons, as the bare bands' conductivity masses, averaged over each edge's carriers at 300 K", "program": "The DFT code and BoltzTraP2 26.3.1", "known_error": "In our tests against HSE06 with spin–orbit coupling, r²SCAN's mean masses were 8% off for the electrons of 12 semiconductors and 13% off for the holes of nine, which were mostly too light."}, "notes": ["A carrier's mass is the harmonic mean over directions.", "The distance to the next band is the least at one k-point, among the states within 0.1 eV of the edge.", "The remaining notes are on the crystal's structure and ground state.", "The gap in r²SCAN+rVV10 is typically 20 to 30% too narrow, by our tests."], "values": {"electron_mass_mₑ": 0.47, "electron_masses_by_direction_mₑ": {"along a": 0.34, "along b": 0.37, "along c": 1.4}, "electron_density_of_states_mass_mₑ": 0.55, "effective_density_of_conduction_states_at_300_K_per_cm3": 1e+19, "conduction_bottom_at": "Γ", "distance_to_the_next_conduction_band_eV": 1.11, "hole_mass_mₑ": 1.2, "hole_masses_by_direction_mₑ": {"along c": 0.69, "along a": 1.3, "along b": 3.3}, "hole_density_of_states_mass_mₑ": 2.7, "effective_density_of_valence_states_at_300_K_per_cm3": 1.1e+20, "valence_top_at": "Γ", "distance_to_the_next_valence_band_eV": 0.0}, "structure": {"cell": {"a": 4.336, "b": 8.769, "c": 6.343}, "sites": [["Ba", "1a", 0, 0, 0], ["Ba", "1b", 0, 0.5, 0.0538], ["Ba", "2h", 0.5, 0.2233, 0.5493], ["O", "1a", 0, 0, 0.603], ["S", "1b", 0, 0.5, 0.5554], ["S", "2h", 0.5, 0.2456, 0.0562]], "relaxed_in": "r²SCAN+rVV10", "starting_structure": "a calculated one from the Open Quantum Materials Database"}, "ground_state": {"method": "r²SCAN+rVV10", "program": "dft", "energy_above_hull_meV_per_atom": 87, "magnetic_order": "none"}, "notes_on_the_results": {"notes": ["The remaining notes are on the crystal's structure and ground state.", "The crystal's relaxation began in space group Pm with 8 atoms in the primitive cell, and ended within 0.03 Å of the higher symmetry of space group Pmm2."]}, "run_times": {"this_property": ["r²SCAN+rVV10 single point with band energies (8 atoms, 54 k-points, bands at 48 k-points): 19 s on 4 vCPUs (AMD EPYC).", "r²SCAN+rVV10 single point with band energies, 5 runs (8 atoms, 54 k-points): from 12 s (bands at 251 k-points) to 16 s (bands at 320 k-points) on 16 vCPUs (AMD EPYC), summing to 72 s.", "BoltzTraP2, band interpolation and Boltzmann transport (8 atoms, 9 bands, 749 irreducible k-points): 23 s on 4 vCPUs (AMD EPYC).", "Together these used 22 vCPU-minutes."]}}